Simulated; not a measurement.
{"formula": "C20H20MnN2O8", "space_group": "P-1", "property": "electric field gradients and quadrupole couplings", "method": {"name": "r²SCAN+rVV10", "program": "dft", "known_error": "In our tests on 74 crystals, none a known magnet or with a U, 83 quadrupole couplings lay typically 10% from the measured ones, but small ones can be far off, and in four salts with nearly degenerate d orbitals Fe's Mössbauer splittings were mostly 1.6 to 3 times too large."}, "notes": ["The gradients are for atoms at rest. Vzz is the tensor's principal value of largest size. A coupling is the size of eQVzz/h, for the isotope's tabulated quadrupole moment Q (Stone, IAEA, INDC(NDS)-0833, 2021). A site's number counts its element's sites in the structure's order.", "The gradients are those of the magnetic state, whose order, uneven filling of the orbitals or slight distortion can give a site a gradient or an asymmetry that the structure's symmetry forbids. Where it makes a site's atoms differ, the largest is given. An NQR line leaves out the hyperfine field of that order, which would split it.", "Our tests had no ²H, and no ¹⁴N in a molecule. Where water or a CH₃, NH₃ or NH₄ group turns, a measured coupling is an average, and can be far smaller.", "The remaining notes are on the crystal's structure and ground state.", "Without a U, the gap in r²SCAN+rVV10 of a compound with moments on an open d shell can be several times too narrow.", "r²SCAN+rVV10 can choose the wrong magnetic order, or give one to a crystal that really has none."], "caution": "Some of these results are doubtful; see the notes after them.", "structure": {"cell": {"a": 5.614, "b": 8.001, "c": 10.763, "alpha": 105.32, "beta": 96.96, "gamma": 98.8}, "sites": [["N", "2i", 0.0079, 0.2003, 0.1924], ["H", "2i", 0.1299, 0.7722, 0.3898], ["H", "2i", 0.1298, 0.9862, 0.6017], ["H", "2i", 0.2391, 0.5599, 0.2543], ["H", "2i", 0.265, 0.2445, 0.9419], ["H", "2i", 0.3107, 0.727, 0.8738], ["H", "2i", 0.3255, 0.5141, 0.6672], ["H", "2i", 0.3266, 0.1478, 0.2776], ["H", "2i", 0.3378, 0.3519, 0.4937], ["H", "2i", 0.3884, 0.5445, 0.117], ["H", "2i", 0.47, 0.1273, 0.9318], ["Mn", "1a", 0, 0, 0], ["C", "2i", 0.0026, 0.4382, 0.4359], ["C", "2i", 0.1302, 0.7159, 0.13], ["C", "2i", 0.1697, 0.706, 0.79], ["C", "2i", 0.1784, 0.5872, 0.6718], ["C", "2i", 0.1851, 0.2255, 0.2945], ["C", "2i", 0.1895, 0.3413, 0.4161], ["C", "2i", 0.2937, 0.8699, 0.4373], ["C", "2i", 0.292, 0.9909, 0.5565], ["C", "2i", 0.3229, 0.6354, 0.1945], ["C", "2i", 0.4957, 0.122, 0.6195], ["O", "2i", 0.0859, 0.3633, 0.8921], ["O", "2i", 0.209, 0.8574, 0.102], ["O", "2i", 0.3394, 0.1595, 0.9804], ["O", "2i", 0.4675, 0.2385, 0.7325]], "relaxed_in": "r²SCAN+rVV10", "starting_structure": "a measured one from the Crystallography Open Database"}, "values": {"sites": {"N": {"Vzz_1e21_V_per_m2": -7.93, "asymmetry": 0.26, "isotope": "14N", "quadrupole_coupling_size_MHz": 3.92, "highest_NQR_line_MHz": 3.19}, "H1": {"Vzz_1e21_V_per_m2": 2.88, "asymmetry": 0.08, "isotope": "2H", "quadrupole_coupling_size_MHz": 0.199, "highest_NQR_line_MHz": 0.153}, "H2": {"Vzz_1e21_V_per_m2": 2.88, "asymmetry": 0.06, "isotope": "2H", "quadrupole_coupling_size_MHz": 0.199, "highest_NQR_line_MHz": 0.152}, "H3": {"Vzz_1e21_V_per_m2": 2.71, "asymmetry": 0.07, "isotope": "2H", "quadrupole_coupling_size_MHz": 0.187, "highest_NQR_line_MHz": 0.144}, "H4": {"Vzz_1e21_V_per_m2": 2.63, "asymmetry": 0.15, "isotope": "2H", "quadrupole_coupling_size_MHz": 0.182, "highest_NQR_line_MHz": 0.143}, "H5": {"Vzz_1e21_V_per_m2": 2.69, "asymmetry": 0.08, "isotope": "2H", "quadrupole_coupling_size_MHz": 0.186, "highest_NQR_line_MHz": 0.143}, "H6": {"Vzz_1e21_V_per_m2": 2.9, "asymmetry": 0.08, "isotope": "2H", "quadrupole_coupling_size_MHz": 0.201, "highest_NQR_line_MHz": 0.155}, "H7": {"Vzz_1e21_V_per_m2": 2.76, "asymmetry": 0.07, "isotope": "2H", "quadrupole_coupling_size_MHz": 0.191, "highest_NQR_line_MHz": 0.147}, "H8": {"Vzz_1e21_V_per_m2": 2.89, "asymmetry": 0.07, "isotope": "2H", "quadrupole_coupling_size_MHz": 0.2, "highest_NQR_line_MHz": 0.153}, "H9": {"Vzz_1e21_V_per_m2": 2.67, "asymmetry": 0.07, "isotope": "2H", "quadrupole_coupling_size_MHz": 0.185, "highest_NQR_line_MHz": 0.142}, "H10": {"Vzz_1e21_V_per_m2": 3.57, "asymmetry": 0.11, "isotope": "2H", "quadrupole_coupling_size_MHz": 0.246, "highest_NQR_line_MHz": 0.191}, "Mn": {"Vzz_1e21_V_per_m2": 1.54, "asymmetry": 0.55, "Vzz_axis": "towards a neighbouring O", "isotope": "55Mn", "quadrupole_coupling_size_MHz": 12.3, "highest_NQR_line_MHz": 3.51}, "C1": {"Vzz_1e21_V_per_m2": 3.28, "asymmetry": 0.37}, "C2": {"Vzz_1e21_V_per_m2": 3.77, "asymmetry": 0.39}, "C3": {"Vzz_1e21_V_per_m2": 3.57, "asymmetry": 0.74}, "C4": {"Vzz_1e21_V_per_m2": 2.9, "asymmetry": 0.12}, "C5": {"Vzz_1e21_V_per_m2": 3.23, "asymmetry": 0.71}, "C6": {"Vzz_1e21_V_per_m2": 2.74, "asymmetry": 0.12}, "C7": {"Vzz_1e21_V_per_m2": 2.03, "asymmetry": 0.15}, "C8": {"Vzz_1e21_V_per_m2": 2.23, "asymmetry": 0.09}, "C9": {"Vzz_1e21_V_per_m2": 4.13, "asymmetry": 0.24}, "C10": {"Vzz_1e21_V_per_m2": -3.29, "asymmetry": 0.36}, "O1": {"Vzz_1e21_V_per_m2": -12.5, "asymmetry": 0.42, "isotope": "17O", "quadrupole_coupling_size_MHz": 7.75, "highest_NQR_line_MHz": 2.25}, "O2": {"Vzz_1e21_V_per_m2": -10.7, "asymmetry": 0.96, "isotope": "17O", "quadrupole_coupling_size_MHz": 6.64, "highest_NQR_line_MHz": 1.77}, "O3": {"Vzz_1e21_V_per_m2": -12.2, "asymmetry": 0.85, "isotope": "17O", "quadrupole_coupling_size_MHz": 7.56, "highest_NQR_line_MHz": 2.05}, "O4": {"Vzz_1e21_V_per_m2": 17.7, "asymmetry": 0.72, "isotope": "17O", "quadrupole_coupling_size_MHz": 11.0, "highest_NQR_line_MHz": 3.04}}}, "ground_state": {"method": "r²SCAN+rVV10", "program": "dft", "energy_above_hull_meV_per_atom": 194, "magnetic_order": "ferromagnetic", "kind_of_order_is_decided_in_this_method": false}, "notes_on_the_results": {"notes": ["By Löwdin's projections, Mn's d orbitals hold 5.22 electrons, and dxy + dx²−y² − (dxz + dyz)/2 − dz² is +0.01, with z along the axis of Vzz. These counts move charge from anions to cations, so they compare only between sites with like neighbours, and to about 0.03 electron. A positive imbalance makes Vzz more positive, but uneven p orbitals, which aren't counted, often outweigh it.", "Where the asymmetry is near 1, Vzz's sign and axis say little.", "The remaining notes are on the crystal's structure and ground state.", "Its volume ends 6% smaller than in the measured structure from which it began. The calculation leaves out thermal and zero-point expansion.", "The magnetic order is undecided, since the lowest states are too close to rank with confidence.", "The gap depends on the order: in r²SCAN+rVV10 and on the same k-points, another state, with opposed spins and no net moment, has a gap that is 0.07 eV wider."]}, "run_times": {"this_property": ["r²SCAN+rVV10 single point with electric field gradients (51 atoms, 96 k-points, spin-polarised): 72 s on 16 vCPUs (AMD EPYC).", "r²SCAN+rVV10 single point (51 atoms, 96 k-points, spin-polarised): 2.1 min on 16 vCPUs (AMD EPYC).", "Together these used 53 vCPU-minutes."]}}